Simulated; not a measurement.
{"formula": "AgZnCl3", "space_group": "C2/c", "property": "Bader charges", "method": {"name": "r²SCAN+rVV10, with Bader's analysis of the density", "program": "our DFT code", "known_error": "In our tests on over 100 crystals, our DFT code's and VASP's mean charges of an element differed by 0.01 e in the median, and by about 0.3 e at most, in perchlorates, where our DFT code's match a calculation with all the electrons."}, "notes": ["A Bader charge is not an oxidation state: in a salt it's usually smaller, and in an alloy it also counts how the atoms share the space.", "Our own script averages the atoms' charges, and gives any maximum of the density on a bond between two like atoms of a non-metal or metalloid to those atoms.", "The remaining notes are on the crystal's structure and ground state.", "r²SCAN+rVV10 puts Cu's and Ag's filled d levels too high, so such a compound's gap is typically 1 to 2 eV too narrow, and can close."], "values": {"mean_charges_e": {"Ag": 0.64, "Zn": 1.18, "Cl": -0.61}, "mean_basin_volumes_Å3": {"Ag": 19.3, "Zn": 12.7, "Cl": 28.2}}, "structure": {"cell": {"a": 12.62, "b": 11.525, "c": 6.574, "beta": 102.34}, "sites": [["Ag", "4e", 0, 0.0992, 0.25], ["Ag", "4e", 0, 0.7274, 0.25], ["Zn", "8f", 0.1981, 0.4128, 0.2817], ["Cl", "8f", 0.1204, 0.0837, 0.64], ["Cl", "8f", 0.1308, 0.2518, 0.1144], ["Cl", "8f", 0.1321, 0.4271, 0.5837]], "relaxed_in": "r²SCAN+rVV10", "starting_structure": "a calculated one from the Alexandria database"}, "ground_state": {"method": "r²SCAN+rVV10", "program": "our DFT code", "energy_above_hull_meV_per_atom": 15, "magnetic_order": "none"}, "run_times": {"this_property": ["Our DFT code, r²SCAN+rVV10 single point with Bader charges (20 atoms, 90 k-points): 24 s on 16 vCPUs (Intel Xeon)."]}}